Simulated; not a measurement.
{"series": "Dopants on 6.25% of the P sites of InP (1.2×10²¹ cm⁻³)", "what_changes": "the dopant", "about": "These values are gathered from the members' own records, and the series may have further members that aren't given here. A pair of members is compared in the methods that have both. The methods disagree on it if two put it in opposite orders, each by more than any stated margin, and it's otherwise too close to tell if one is within that margin. Signs are counted likewise. A percentage is null where the mean size is within the margin. Agreement between methods doesn't show that they're right.", "quantities": [{"quantity": "free electrons for each dopant, with holes negative", "methods_and_checks": ["Plane-wave PAW calculations in VASP 6.6.1 (our patched build) of ordered supercells with the undoped lattice, on r²SCAN's structures (with rVV10 in a layered host), with no spin–orbit coupling. Our own script unfolds their bands onto the host's."], "agreement": {"margin": 0.15, "all methods": {"on_each_pair's_order": {"agree": 33, "disagree": 0, "too_close_to_tell": 12}}, "r²SCAN against HSE06": {"on_each_pair's_order": {"agree": 33, "disagree": 0, "too_close_to_tell": 12}, "mean_difference": 0.0, "mean_absolute_difference_as_percent_of_the_mean_size": 0.0}, "TASK against HSE06": {"on_each_pair's_order": {"agree": 33, "disagree": 0, "too_close_to_tell": 12}, "mean_difference": 0.0, "mean_absolute_difference_as_percent_of_the_mean_size": 0.0}, "LAK against HSE06": {"on_each_pair's_order": {"agree": 33, "disagree": 0, "too_close_to_tell": 12}, "mean_difference": 0.0, "mean_absolute_difference_as_percent_of_the_mean_size": 0.0}}}, {"quantity": "the change in the gap between the host's band edges, at the undoped lattice, in eV", "methods_and_checks": ["Plane-wave PAW calculations in VASP 6.6.1 (our patched build) of ordered supercells with the undoped lattice, on r²SCAN's structures (with rVV10 in a layered host), with no spin–orbit coupling. Our own script unfolds their bands onto the host's. None of these functionals has the carriers' dynamical screening, which narrows a real doped crystal's gap, and only the hybrid has part of their exchange. The gap's narrowing by carriers missed our check: for Si in β-Ga₂O₃ and Zn in GaAs, HSE06 gave only about 12% of that inferred from measurements, and the meta-GGAs about 5%. For 11 isovalent dopants in tetrahedral hosts and In₂O₃, HSE06's change of gap, with the lattice free, always had the measured sign, and a median error of 0.02 eV, or 18% (15 to 34% in the meta-GGAs). It missed our check on the differences between one host's dopants. The array's shape matters. For 147 dopants in two shapes of cell, scaled to one concentration, r²SCAN's change of gap differed by a median of 0.012 eV (28% of it), and for one in ten by over 0.04 eV, or more than its own size. The edges are the host's own, at Γ and at Γ, and each is the mean of any states that the dopant splits, at one k-point of the cell. Its own states, a split-off one or another valley may lie further into the gap."], "agreement": {"margin": 0.01, "all methods": {"on_each_pair's_order": {"agree": 39, "disagree": 0, "too_close_to_tell": 6}}, "r²SCAN against HSE06": {"on_each_pair's_order": {"agree": 42, "disagree": 0, "too_close_to_tell": 3}, "mean_difference": 0.0185, "mean_absolute_difference_as_percent_of_the_mean_size": 14.9}, "TASK against HSE06": {"on_each_pair's_order": {"agree": 43, "disagree": 0, "too_close_to_tell": 2}, "mean_difference": -0.0229, "mean_absolute_difference_as_percent_of_the_mean_size": 18.6}, "LAK against HSE06": {"on_each_pair's_order": {"agree": 39, "disagree": 0, "too_close_to_tell": 6}, "mean_difference": -0.0116, "mean_absolute_difference_as_percent_of_the_mean_size": 17.0}}}, {"quantity": "the change in the gap once the lattice is free, in eV", "methods_and_checks": ["Plane-wave PAW calculations in VASP 6.6.1 (our patched build) of ordered supercells with the undoped lattice, on r²SCAN's structures (with rVV10 in a layered host), with no spin–orbit coupling. Our own script unfolds their bands onto the host's. None of these functionals has the carriers' dynamical screening, which narrows a real doped crystal's gap, and only the hybrid has part of their exchange. The gap's narrowing by carriers missed our check: for Si in β-Ga₂O₃ and Zn in GaAs, HSE06 gave only about 12% of that inferred from measurements, and the meta-GGAs about 5%. For 11 isovalent dopants in tetrahedral hosts and In₂O₃, HSE06's change of gap, with the lattice free, always had the measured sign, and a median error of 0.02 eV, or 18% (15 to 34% in the meta-GGAs). It missed our check on the differences between one host's dopants. The array's shape matters. For 147 dopants in two shapes of cell, scaled to one concentration, r²SCAN's change of gap differed by a median of 0.012 eV (28% of it), and for one in ten by over 0.04 eV, or more than its own size. The edges are the host's own, at Γ and at Γ, and each is the mean of any states that the dopant splits, at one k-point of the cell. Its own states, a split-off one or another valley may lie further into the gap. To that is added the undoped host's change of gap, in r²SCAN, under the strain that would free the doped cell."], "agreement": {"margin": 0.01, "all methods": {"on_each_pair's_order": {"agree": 37, "disagree": 1, "too_close_to_tell": 7}}, "r²SCAN against HSE06": {"on_each_pair's_order": {"agree": 38, "disagree": 0, "too_close_to_tell": 7}, "mean_difference": 0.0185, "mean_absolute_difference_as_percent_of_the_mean_size": 11.9}, "TASK against HSE06": {"on_each_pair's_order": {"agree": 37, "disagree": 0, "too_close_to_tell": 8}, "mean_difference": -0.0229, "mean_absolute_difference_as_percent_of_the_mean_size": 14.8}, "LAK against HSE06": {"on_each_pair's_order": {"agree": 38, "disagree": 0, "too_close_to_tell": 7}, "mean_difference": -0.0116, "mean_absolute_difference_as_percent_of_the_mean_size": 13.5}}}, {"quantity": "the Fermi level's depth into the valence band, in eV", "methods_and_checks": ["Plane-wave PAW calculations in VASP 6.6.1 (our patched build) of ordered supercells with the undoped lattice, on r²SCAN's structures (with rVV10 in a layered host), with no spin–orbit coupling. Our own script unfolds their bands onto the host's. The rise of the absorption edge, or of the Fermi level over the valence edge, missed our check: for 10 donors in oxides and GaN, HSE06's was always above the measured one, by a median of 0.24 eV, or 82%, and the meta-GGAs' by 0.23 to 0.29 eV. It had the right order in 39 of the 41 pairs of one lab's samples that differ by over 0.05 eV. Between two shapes of cell, for 120 donors and acceptors in r²SCAN, the dopant's effect on the Fermi level differed by a median of 0.006 eV (2% of its depth), and for one in ten by over 0.04 eV (9%). Its effect on the mass differed by under 4% of the mass for nine in ten."], "agreement": {"margin": 0.03, "all methods": {"on_each_pair's_order": {"agree": 2, "disagree": 0, "too_close_to_tell": 1}}, "r²SCAN against HSE06": {"on_each_pair's_order": {"agree": 2, "disagree": 0, "too_close_to_tell": 1}, "mean_difference": -0.013, "mean_absolute_difference_as_percent_of_the_mean_size": 5.2}, "TASK against HSE06": {"on_each_pair's_order": {"agree": 2, "disagree": 0, "too_close_to_tell": 1}, "mean_difference": -0.00567, "mean_absolute_difference_as_percent_of_the_mean_size": 2.3}, "LAK against HSE06": {"on_each_pair's_order": {"agree": 2, "disagree": 0, "too_close_to_tell": 1}, "mean_difference": -0.0327, "mean_absolute_difference_as_percent_of_the_mean_size": 13.2}}}, {"quantity": "the holes' optical mass, in free electron masses", "methods_and_checks": ["Plane-wave PAW calculations in VASP 6.6.1 (our patched build) of ordered supercells with the undoped lattice, on r²SCAN's structures (with rVV10 in a layered host), with no spin–orbit coupling. Our own script unfolds their bands onto the host's. The masses missed our check against measured plasma energies: for 10 pairs of host and dopant, HSE06's median error was 32%, and the meta-GGAs' 19 to 34%. In HSE06, Mo in In₂O₃ got no mass, and counts as a miss. P in Ge was within 1%, Sn in In₂O₃ about 10% too light, C in GaAs 45% too heavy, and Nb in SrTiO₃ 65% too light. Two labs' masses for Al in ZnO themselves differ by a factor of 1.8. Between two shapes of cell, for 120 donors and acceptors in r²SCAN, the dopant's effect on the Fermi level differed by a median of 0.006 eV (2% of its depth), and for one in ten by over 0.04 eV (9%). Its effect on the mass differed by under 4% of the mass for nine in ten."], "agreement": {"margin": 0.04, "all methods": {"on_each_pair's_order": {"agree": 0, "disagree": 0, "too_close_to_tell": 3}}, "r²SCAN against HSE06": {"on_each_pair's_order": {"agree": 0, "disagree": 0, "too_close_to_tell": 3}, "mean_difference": 0.0233, "mean_absolute_difference_as_percent_of_the_mean_size": 4.6}, "TASK against HSE06": {"on_each_pair's_order": {"agree": 0, "disagree": 0, "too_close_to_tell": 3}, "mean_difference": 0.00467, "mean_absolute_difference_as_percent_of_the_mean_size": 0.9}, "LAK against HSE06": {"on_each_pair's_order": {"agree": 0, "disagree": 0, "too_close_to_tell": 3}, "mean_difference": 0.06, "mean_absolute_difference_as_percent_of_the_mean_size": 11.9}}}, {"quantity": "the holes' optical mass over that of the undoped host's rigid bands with as many, less one, in %", "methods_and_checks": ["Plane-wave PAW calculations in VASP 6.6.1 (our patched build) of ordered supercells with the undoped lattice, on r²SCAN's structures (with rVV10 in a layered host), with no spin–orbit coupling. Our own script unfolds their bands onto the host's. Between two shapes of cell, for 120 donors and acceptors in r²SCAN, the dopant's effect on the Fermi level differed by a median of 0.006 eV (2% of its depth), and for one in ten by over 0.04 eV (9%). Its effect on the mass differed by under 4% of the mass for nine in ten."], "agreement": {"margin": 8.0, "all methods": {"on_each_pair's_order": {"agree": 0, "disagree": 0, "too_close_to_tell": 3}}, "r²SCAN against HSE06": {"on_each_pair's_order": {"agree": 0, "disagree": 0, "too_close_to_tell": 3}, "mean_difference": 1.33, "mean_absolute_difference_as_percent_of_the_mean_size": null}, "TASK against HSE06": {"on_each_pair's_order": {"agree": 0, "disagree": 0, "too_close_to_tell": 3}, "mean_difference": 1.33, "mean_absolute_difference_as_percent_of_the_mean_size": null}, "LAK against HSE06": {"on_each_pair's_order": {"agree": 0, "disagree": 0, "too_close_to_tell": 3}, "mean_difference": 1.33, "mean_absolute_difference_as_percent_of_the_mean_size": null}}}, {"quantity": "the rise of the vertical absorption edge with holes, at the undoped lattice, in eV", "methods_and_checks": ["Plane-wave PAW calculations in VASP 6.6.1 (our patched build) of ordered supercells with the undoped lattice, on r²SCAN's structures (with rVV10 in a layered host), with no spin–orbit coupling. Our own script unfolds their bands onto the host's. None of these functionals has the carriers' dynamical screening, which narrows a real doped crystal's gap, and only the hybrid has part of their exchange. The rise of the absorption edge, or of the Fermi level over the valence edge, missed our check: for 10 donors in oxides and GaN, HSE06's was always above the measured one, by a median of 0.24 eV, or 82%, and the meta-GGAs' by 0.23 to 0.29 eV. It had the right order in 39 of the 41 pairs of one lab's samples that differ by over 0.05 eV."], "agreement": {"margin": 0.03, "all methods": {"on_each_pair's_order": {"agree": 2, "disagree": 0, "too_close_to_tell": 1}}, "r²SCAN against HSE06": {"on_each_pair's_order": {"agree": 2, "disagree": 0, "too_close_to_tell": 1}, "mean_difference": 0.012, "mean_absolute_difference_as_percent_of_the_mean_size": 3.9}, "TASK against HSE06": {"on_each_pair's_order": {"agree": 2, "disagree": 0, "too_close_to_tell": 1}, "mean_difference": -0.035, "mean_absolute_difference_as_percent_of_the_mean_size": 11.4}, "LAK against HSE06": {"on_each_pair's_order": {"agree": 2, "disagree": 0, "too_close_to_tell": 1}, "mean_difference": -0.0597, "mean_absolute_difference_as_percent_of_the_mean_size": 19.4}}}, {"quantity": "the lattice's mean linear strain over the dopants' density, in Å³", "methods_and_checks": [{"for": ["C", "N", "O", "Si", "Ge", "As", "Sn", "Sb", "Bi"], "about": "r²SCAN in VASP 6.6.1 (our patched build): the stress of an ordered supercell, relaxed at the undoped lattice, over the host's stiffness. Against measured lattices, for 17 dopants in Si, Ge, diamond, GaAs, GaSb and two oxides, the median error in the strain over the dopants' density was 0.25 Å³, or 9%, with every sign right, which passed our check. In those oxides, Nb's in SrTiO₃ was 1% too large, and Sn's in In₂O₃ 37% too small. It has no layered host."}, {"for": ["S", "Se", "Te"], "about": "r²SCAN in VASP 6.6.1 (our patched build): the stress of an ordered supercell, relaxed at the undoped lattice, over the host's stiffness. Against measured lattices, for 17 dopants in Si, Ge, diamond, GaAs, GaSb and two oxides, the median error in the strain over the dopants' density was 0.25 Å³, or 9%, with every sign right, which passed our check. In those oxides, Nb's in SrTiO₃ was 1% too large, and Sn's in In₂O₃ 37% too small. It has no layered host. "}]}, {"quantity": "the scattering potential for holes, in eV Å³", "methods_and_checks": ["Plane-wave PAW calculations in VASP 6.6.1 (our patched build) of ordered supercells with the undoped lattice, on r²SCAN's structures (with rVV10 in a layered host), with no spin–orbit coupling. Our own script unfolds their bands onto the host's. The array folds host states near the valence edge onto each other, and the dopant's self-consistent potential mixes them. The scattering potential is the root-mean-square matrix element between those that first become nearly level, about 0.25 eV from the edge and 0.76 Å⁻¹ apart, times the cell's volume. Where a second band is nearly level at the same wavevector, the mean includes the element with it too, which may be zero by symmetry. In the Born approximation the rate of scattering between them goes as its square. It isn't a mobility, and says nothing of scattering between other states. It's left out where the dopant mixes them strongly with further levels. It hasn't been checked against measurements."], "agreement": {"margin": 10.0, "all methods": {"on_each_pair's_order": {"agree": 3, "disagree": 0}}, "r²SCAN against HSE06": {"on_each_pair's_order": {"agree": 3, "disagree": 0}, "mean_difference": -9.33, "mean_absolute_difference_as_percent_of_the_mean_size": 10.0}, "TASK against HSE06": {"on_each_pair's_order": {"agree": 3, "disagree": 0}, "mean_difference": 2.67, "mean_absolute_difference_as_percent_of_the_mean_size": 2.5}, "LAK against HSE06": {"on_each_pair's_order": {"agree": 3, "disagree": 0}, "mean_difference": 3.0, "mean_absolute_difference_as_percent_of_the_mean_size": 2.8}}}, {"quantity": "the gap between the cell's own filled and empty bands, at the undoped lattice, in eV", "methods_and_checks": ["Plane-wave PAW calculations in VASP 6.6.1 (our patched build) of ordered supercells with the undoped lattice, on r²SCAN's structures (with rVV10 in a layered host), with no spin–orbit coupling. Our own script unfolds their bands onto the host's. It's over the k-points that were run, and counts the dopant's own bands. It's negative where they overlap, and isn't given where the carriers are clearly free or a band is partly filled. "], "agreement": {"margin": 0.01, "all methods": {"on_each_pair's_order": {"agree": 6, "disagree": 0}}, "r²SCAN against HSE06": {"on_each_pair's_order": {"agree": 6, "disagree": 0}, "mean_difference": -0.309, "mean_absolute_difference_as_percent_of_the_mean_size": 26.0}, "TASK against HSE06": {"on_each_pair's_order": {"agree": 6, "disagree": 0}, "mean_difference": 0.382, "mean_absolute_difference_as_percent_of_the_mean_size": 32.1}, "LAK against HSE06": {"on_each_pair's_order": {"agree": 6, "disagree": 0}, "mean_difference": 0.168, "mean_absolute_difference_as_percent_of_the_mean_size": 14.1}}}, {"quantity": "the scattering potential for electrons, in eV Å³", "methods_and_checks": ["Plane-wave PAW calculations in VASP 6.6.1 (our patched build) of ordered supercells with the undoped lattice, on r²SCAN's structures (with rVV10 in a layered host), with no spin–orbit coupling. Our own script unfolds their bands onto the host's. The array folds host states near the conduction edge onto each other, and the dopant's self-consistent potential mixes them. The scattering potential is the root-mean-square matrix element between those that first become nearly level, about 0.81 eV from the edge and 1.07 Å⁻¹ apart, times the cell's volume. Where a second band is nearly level at the same wavevector, the mean includes the element with it too, which may be zero by symmetry. In the Born approximation the rate of scattering between them goes as its square. It isn't a mobility, and says nothing of scattering between other states. It's left out where the dopant mixes them strongly with further levels. It hasn't been checked against measurements."], "agreement": {"margin": 10.0, "all methods": {"on_each_pair's_order": {"agree": 12, "disagree": 0, "too_close_to_tell": 3}}, "HSE06 against TASK": {"on_each_pair's_order": {"agree": 13, "disagree": 0, "too_close_to_tell": 2}, "mean_difference": 0.833, "mean_absolute_difference_as_percent_of_the_mean_size": 7.8}, "r²SCAN against TASK": {"on_each_pair's_order": {"agree": 12, "disagree": 0, "too_close_to_tell": 3}, "mean_difference": -0.833, "mean_absolute_difference_as_percent_of_the_mean_size": 7.1}, "LAK against TASK": {"on_each_pair's_order": {"agree": 13, "disagree": 0, "too_close_to_tell": 2}, "mean_difference": 0.5, "mean_absolute_difference_as_percent_of_the_mean_size": 2.2}}}, {"quantity": "the Fermi level's depth into the conduction band, in eV", "methods_and_checks": ["Plane-wave PAW calculations in VASP 6.6.1 (our patched build) of ordered supercells with the undoped lattice, on r²SCAN's structures (with rVV10 in a layered host), with no spin–orbit coupling. Our own script unfolds their bands onto the host's. The rise of the absorption edge, or of the Fermi level over the valence edge, missed our check: for 10 donors in oxides and GaN, HSE06's was always above the measured one, by a median of 0.24 eV, or 82%, and the meta-GGAs' by 0.23 to 0.29 eV. It had the right order in 39 of the 41 pairs of one lab's samples that differ by over 0.05 eV. Between two shapes of cell, for 120 donors and acceptors in r²SCAN, the dopant's effect on the Fermi level differed by a median of 0.006 eV (2% of its depth), and for one in ten by over 0.04 eV (9%). Its effect on the mass differed by under 4% of the mass for nine in ten."], "agreement": {"margin": 0.03, "all methods": {"on_each_pair's_order": {"agree": 0, "disagree": 0, "too_close_to_tell": 3}}, "r²SCAN against HSE06": {"on_each_pair's_order": {"agree": 0, "disagree": 0, "too_close_to_tell": 3}, "mean_difference": -0.0673, "mean_absolute_difference_as_percent_of_the_mean_size": 6.2}, "TASK against HSE06": {"on_each_pair's_order": {"agree": 0, "disagree": 0, "too_close_to_tell": 3}, "mean_difference": -0.224, "mean_absolute_difference_as_percent_of_the_mean_size": 20.5}, "LAK against HSE06": {"on_each_pair's_order": {"agree": 0, "disagree": 0, "too_close_to_tell": 3}, "mean_difference": -0.197, "mean_absolute_difference_as_percent_of_the_mean_size": 18.0}}}, {"quantity": "the electrons' optical mass, in free electron masses", "methods_and_checks": ["Plane-wave PAW calculations in VASP 6.6.1 (our patched build) of ordered supercells with the undoped lattice, on r²SCAN's structures (with rVV10 in a layered host), with no spin–orbit coupling. Our own script unfolds their bands onto the host's. The masses missed our check against measured plasma energies: for 10 pairs of host and dopant, HSE06's median error was 32%, and the meta-GGAs' 19 to 34%. In HSE06, Mo in In₂O₃ got no mass, and counts as a miss. P in Ge was within 1%, Sn in In₂O₃ about 10% too light, C in GaAs 45% too heavy, and Nb in SrTiO₃ 65% too light. Two labs' masses for Al in ZnO themselves differ by a factor of 1.8. Between two shapes of cell, for 120 donors and acceptors in r²SCAN, the dopant's effect on the Fermi level differed by a median of 0.006 eV (2% of its depth), and for one in ten by over 0.04 eV (9%). Its effect on the mass differed by under 4% of the mass for nine in ten."], "agreement": {"margin": 0.02, "all methods": {"on_each_pair's_order": {"agree": 0, "disagree": 0, "too_close_to_tell": 3}}, "r²SCAN against HSE06": {"on_each_pair's_order": {"agree": 0, "disagree": 0, "too_close_to_tell": 3}, "mean_difference": 0.01, "mean_absolute_difference_as_percent_of_the_mean_size": 3.5}, "TASK against HSE06": {"on_each_pair's_order": {"agree": 0, "disagree": 0, "too_close_to_tell": 3}, "mean_difference": 0.0213, "mean_absolute_difference_as_percent_of_the_mean_size": 7.4}, "LAK against HSE06": {"on_each_pair's_order": {"agree": 0, "disagree": 0, "too_close_to_tell": 3}, "mean_difference": 0.0377, "mean_absolute_difference_as_percent_of_the_mean_size": 13.1}}}, {"quantity": "the electrons' optical mass over that of the undoped host's rigid bands with as many, less one, in %", "methods_and_checks": ["Plane-wave PAW calculations in VASP 6.6.1 (our patched build) of ordered supercells with the undoped lattice, on r²SCAN's structures (with rVV10 in a layered host), with no spin–orbit coupling. Our own script unfolds their bands onto the host's. Between two shapes of cell, for 120 donors and acceptors in r²SCAN, the dopant's effect on the Fermi level differed by a median of 0.006 eV (2% of its depth), and for one in ten by over 0.04 eV (9%). Its effect on the mass differed by under 4% of the mass for nine in ten."], "agreement": {"margin": 8.0, "all methods": {"on_each_pair's_order": {"agree": 0, "disagree": 0, "too_close_to_tell": 3}}, "r²SCAN against HSE06": {"on_each_pair's_order": {"agree": 0, "disagree": 0, "too_close_to_tell": 3}, "mean_difference": 0.667, "mean_absolute_difference_as_percent_of_the_mean_size": null}, "TASK against HSE06": {"on_each_pair's_order": {"agree": 0, "disagree": 0, "too_close_to_tell": 3}, "mean_difference": 1.0, "mean_absolute_difference_as_percent_of_the_mean_size": null}, "LAK against HSE06": {"on_each_pair's_order": {"agree": 0, "disagree": 0, "too_close_to_tell": 3}, "mean_difference": 1.33, "mean_absolute_difference_as_percent_of_the_mean_size": null}}}, {"quantity": "the rise of the vertical absorption edge with electrons, at the undoped lattice, in eV", "methods_and_checks": ["Plane-wave PAW calculations in VASP 6.6.1 (our patched build) of ordered supercells with the undoped lattice, on r²SCAN's structures (with rVV10 in a layered host), with no spin–orbit coupling. Our own script unfolds their bands onto the host's. None of these functionals has the carriers' dynamical screening, which narrows a real doped crystal's gap, and only the hybrid has part of their exchange. The rise of the absorption edge, or of the Fermi level over the valence edge, missed our check: for 10 donors in oxides and GaN, HSE06's was always above the measured one, by a median of 0.24 eV, or 82%, and the meta-GGAs' by 0.23 to 0.29 eV. It had the right order in 39 of the 41 pairs of one lab's samples that differ by over 0.05 eV."], "agreement": {"margin": 0.03, "all methods": {"on_each_pair's_order": {"agree": 2, "disagree": 0, "too_close_to_tell": 1}}, "r²SCAN against HSE06": {"on_each_pair's_order": {"agree": 2, "disagree": 0, "too_close_to_tell": 1}, "mean_difference": -0.047, "mean_absolute_difference_as_percent_of_the_mean_size": 4.2}, "TASK against HSE06": {"on_each_pair's_order": {"agree": 2, "disagree": 0, "too_close_to_tell": 1}, "mean_difference": -0.234, "mean_absolute_difference_as_percent_of_the_mean_size": 20.7}, "LAK against HSE06": {"on_each_pair's_order": {"agree": 3, "disagree": 0}, "mean_difference": -0.191, "mean_absolute_difference_as_percent_of_the_mean_size": 16.9}}}]}